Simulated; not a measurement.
{"formula": "Ca3Ir2Ge3", "space_group": "Cmcm", "property": "optical response and colour of a metal", "method": {"name": "r²SCAN", "program": "dft", "known_error": "In our tests on 21 metals, its reflectance near 633 nm missed the measured one by 4 percentage points in the median, but by 19 to 28 in copper, TiN and AuAl₂, and in an earlier test by 38 in VN."}, "notes": ["The spectrum is that of independent particles, without local fields or spin–orbit coupling. The free electrons' damping isn't calculated, but taken as 0.1 eV. The transitions between bands are smeared by 0.1 eV, and their lifetimes, which would smooth peaks and dips, are left out.", "A reflectance is a flat surface's at normal incidence, and the colour is that of its mirror reflection in daylight. They and ε are means over polarisations. The film is free-standing and has that mean ε, and the sunlight is AM1.5G. The sphere is far smaller than the wavelength, and a value for a range is a mean over photon energy.", "The lowest plasmon is taken as the first energy at which ε₁ rises through zero with an ε₂ under 2, or under 5 if that zero is sharp. The strongest peak of energy loss can lie far higher. Over 8 eV ε₁ often grazes zero, so the plasmon can be many eV wide, and another zero could have counted. Its energy hasn't been tested against measurement."], "structure": {"cell": {"a": 4.314, "b": 10.747, "c": 14.493}, "sites": [["Ca", "4c", 0, 0.1351, 0.25], ["Ca", "8f", 0, 0.4251, 0.1101], ["Ir", "8f", 0, 0.2888, 0.6013], ["Ge", "4c", 0, 0.8322, 0.25], ["Ge", "8f", 0, 0.1406, 0.0385]], "relaxed_in": "r²SCAN", "starting_structure": "a calculated one from the Alexandria database"}, "values": {"unscreened_plasma_energy_of_free_electrons_eV": 3.04, "least_unscreened_plasma_energy_over_polarisations_eV": 1.55, "polarisation_of_plasmon_and_onset": "along a", "lowest_plasmon_eV": 14.75, "interband_onset_eV": null, "reflectance_percent": {"450 nm": 43, "550 nm": 44, "633 nm": 47, "650 nm": 47}, "permittivity_at_633_nm": {"ε1": -0.28, "ε2": 14}, "interband_ε2": {"0.5 eV": 67, "0.75 eV": 40, "1 eV": 27, "1.25 eV": 17, "1.5 eV": 13, "2 eV": 13, "3 eV": 9.0, "5 eV": 7.0}, "plasmonic_quality_−ε1/ε2_at_633_nm": 0.02, "colour_CIELAB": {"L*": 73, "a*": 0, "b*": 2, "C*": 2}, "sunlight_absorbed_by_an_opaque_piece_percent": 46, "daylight_through_a_10_nm_film_percent": 36, "width_of_hyperbolic_range_eV": 0.0, "absorption_of_a_small_sphere_in_water_um2_per_um3": {"400 to 700 nm": 21, "700 to 1350 nm": 7.9}, "mean_interband_ε2_from_800_to_2500_nm": 29}, "ground_state": {"method": "r²SCAN", "program": "dft", "energy_above_hull_meV_per_atom": 25, "magnetic_order": "none"}, "notes_on_the_results": {"notes": ["The free electrons' plasma energy is 3.04 eV (4.3 along a, 1.6 along b and 2.6 along c). The plasmon is given for light polarised along a, where the crystal conducts best. That polarisation's ε₁ first rises through zero at 3.43 eV, but with an ε₂ of 5.7 that is too damped to count as a plasmon. The lowest zero that is sharp, or has little loss, is the plasmon at 14.75 eV.", "For light polarised along a, the ε₂ of the transitions between bands is already over 1 at 0.3 eV, the lowest energy that is looked at, so no onset is given. A clear window, in which it stays under 1 just above the plasmon, is looked for only where the plasmon lies under 5 eV.", "At 633 nm, by axis, ε is −2.3 + 13i along a, 2.0 + 10i along b and −0.48 + 17i along c. Depending on the polarisation, it reflects 51% along a, 40% along b and 51% along c, a contrast of 12 points by the unrounded values.", "The absorption of a small sphere of it in water has no strong, clear peak between 0.5 and 5 eV, but rises to 55 μm² per μm³ by 5 eV. The sphere's plasmon needs ε₁ near −3.5 and a small ε₂.", "From 1.26 eV to 4.53 eV, ε₁ is negative for one polarisation and positive for another, and that is the widest of several such stretches. But to count as hyperbolic it has to be larger in size than ε₂ in both, and no such range is 0.05 eV wide. Within that stretch it comes nearest at 2.48 eV, where ε is −4.5 + 9.8i along a, 5.1 + 8.2i along b and −1.3 + 14i along c."]}, "run_times": {"this_property": ["r²SCAN single point with independent-particle optics (16 atoms, 160 k-points, 40-point k-mesh for the optics, 255 bands, k·p interpolation between the k-points): 3.5 min on 4 vCPUs (AMD EPYC)."]}}